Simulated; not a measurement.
{"formula": "Y16Mg3Pd4Al", "space_group": "R3m", "property": "electric field gradients and quadrupole couplings", "method": {"name": "r²SCAN", "program": "our DFT code", "known_error": "In our tests on 74 crystals, 83 quadrupole couplings of various elements lay typically 10% from the measured ones, and within 25% four times in five, though small ones can be far off."}, "notes": ["The gradients are for atoms at rest. Vzz is the tensor's principal value of largest size. A coupling is the size of eQVzz/h, for the isotope's tabulated quadrupole moment Q (Stone, IAEA, INDC(NDS)-0833, 2021). A site's number counts its element's sites in the structure's order."], "caution": "Some of these results are doubtful; see the notes after them.", "structure": {"cell": {"a": 9.79, "c": 23.854}, "sites": [["Y", "3a", 0, 0, 0], ["Y", "9b", 0.1217, 0.8783, 0.6625], ["Y", "9b", 0.1278, 0.8722, 0.4135], ["Y", "9b", 0.1973, 0.8027, 0.7998], ["Y", "9b", 0.2077, 0.7923, 0.9538], ["Y", "9b", 0.2105, 0.7895, 0.2052], ["Mg", "9b", 0.2287, 0.7713, 0.5413], ["Pd", "3a", 0, 0, 0.2057], ["Pd", "9b", 0.1423, 0.8577, 0.0646], ["Al", "3a", 0, 0, 0.7674]], "relaxed_in": "r²SCAN", "starting_structure": "a guess, made by putting other elements into another crystal's structure, and relaxing or resizing it with learned potentials"}, "values": {"sites": {"Y1": {"Vzz_1e21_V_per_m2": 0.9, "asymmetry": 0.0}, "Y2": {"Vzz_1e21_V_per_m2": 2.38, "asymmetry": 0.21}, "Y3": {"Vzz_1e21_V_per_m2": -5.11, "asymmetry": 0.35}, "Y4": {"Vzz_1e21_V_per_m2": 0.53, "asymmetry": 0.69}, "Y5": {"Vzz_1e21_V_per_m2": -4.8, "asymmetry": 0.11}, "Y6": {"Vzz_1e21_V_per_m2": 1.94, "asymmetry": 0.34}, "Mg": {"Vzz_1e21_V_per_m2": 0.35, "asymmetry": 0.03, "isotope": "25Mg", "quadrupole_coupling_size_MHz": 1.71, "highest_NQR_line_MHz": 0.512}, "Pd1": {"Vzz_1e21_V_per_m2": 15.1, "asymmetry": 0.0, "isotope": "105Pd", "quadrupole_coupling_size_MHz": 241, "highest_NQR_line_MHz": 72.3}, "Pd2": {"Vzz_1e21_V_per_m2": 15.1, "asymmetry": 0.17, "isotope": "105Pd", "quadrupole_coupling_size_MHz": 240, "highest_NQR_line_MHz": 71.7}, "Al": {"Vzz_1e21_V_per_m2": 0.42, "asymmetry": 0.0, "Vzz_axis": "along c", "isotope": "27Al", "quadrupole_coupling_size_MHz": 1.5, "highest_NQR_line_MHz": 0.449}}}, "ground_state": {"method": "r²SCAN", "program": "our DFT code", "energy_above_hull_meV_per_atom": 0, "magnetic_order": "none"}, "notes_on_the_results": {"notes": ["By Löwdin's projections, Al's p orbital along the axis of Vzz holds 1.02 electrons, and the two across it 0.99 each on average. These counts move charge from anions to cations, so they compare only between sites with like neighbours, and to about 0.03 electron. In our tests an imbalance of under 0.2 electron followed the gradient poorly.", "The gradient at Pd1 and Pd2 is what is left of large parts that cancel. In our repeats of gradients over 0.3 × 10²¹ V/m² that passed our other checks, our DFT code's and VASP's sizes differed by over a quarter at 3 of 36 sites of Pd and 12 of 55 of Pt.", "At Y1, Y2, Y3, Y4, Y5, Y6, Mg, Pd1 and Pd2, a coarser mesh of k-points may change the gradient by up to a quarter, or by 0.04 × 10²¹ V/m² where it is small."]}, "run_times": {"this_property": ["Our DFT code, r²SCAN single point with electric field gradients, 2 runs (24 atoms): 29 s (5×5×5 k-mesh) and 39 s (7×7×7 k-mesh) on 16 vCPUs (AMD EPYC).", "Our DFT code, r²SCAN single point (24 atoms, 5×5×5 k-mesh): 34 s on 16 vCPUs (AMD EPYC).", "Together these used 27 vCPU-minutes."]}}